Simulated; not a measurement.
{"formula": "CaMgIn6", "space_group": "P-6m2", "property": "optical response and colour of a metal", "method": {"name": "r²SCAN", "program": "dft", "known_error": "In our tests on 21 metals, its reflectance near 633 nm missed the measured one by 4 percentage points in the median, but by 19 to 28 in copper, TiN and AuAl₂, and in an earlier test by 38 in VN."}, "notes": ["The spectrum is that of independent particles, without local fields or spin–orbit coupling. The free electrons' damping isn't calculated, but taken as 0.1 eV. The transitions between bands are smeared by 0.1 eV, and their lifetimes, which would smooth peaks and dips, are left out.", "A reflectance is a flat surface's at normal incidence, and the colour is that of its mirror reflection in daylight. They and ε are means over polarisations. The film is free-standing and has that mean ε, and the sunlight is AM1.5G. The sphere is far smaller than the wavelength, and a value for a range is a mean over photon energy.", "The lowest plasmon is taken as the first energy at which ε₁ rises through zero with an ε₂ under 2, or under 5 if that zero is sharp. The strongest peak of energy loss can lie far higher. Over 8 eV ε₁ often grazes zero, so the plasmon can be many eV wide, and another zero could have counted. Its energy hasn't been tested against measurement."], "caution": "The crystal's structure or ground state is in some doubt; see the notes after the results.", "values": {"unscreened_plasma_energy_of_free_electrons_eV": 6.92, "least_unscreened_plasma_energy_over_polarisations_eV": 6.78, "polarisation_of_plasmon_and_onset": "none, as they are those of the mean ε", "lowest_plasmon_eV": 11.33, "interband_onset_eV": null, "reflectance_percent": {"450 nm": 85, "550 nm": 85, "633 nm": 86, "650 nm": 87}, "permittivity_at_633_nm": {"ε1": -32, "ε2": 16}, "interband_ε2": {"0.5 eV": 167, "0.75 eV": 104, "1 eV": 69, "1.25 eV": 53, "1.5 eV": 30, "2 eV": 15, "3 eV": 5.5, "5 eV": 2.3}, "plasmonic_quality_−ε1/ε2_at_633_nm": 2.0, "colour_CIELAB": {"L*": 94, "a*": 0, "b*": 0, "C*": 0}, "sunlight_absorbed_by_an_opaque_piece_percent": 14, "daylight_through_a_10_nm_film_percent": 18, "width_of_hyperbolic_range_eV": 0.0, "absorption_of_a_small_sphere_in_water_um2_per_um3": {"400 to 700 nm": 6.4, "700 to 1350 nm": 1.3}, "mean_interband_ε2_from_800_to_2500_nm": 77}, "structure": {"cell": {"a": 6.561, "c": 5.413}, "sites": [["Ca", "1a", 0, 0, 0], ["Mg", "1d", "1/3", "2/3", 0.5], ["In", "3j", 0.499, 0.501, 0], ["In", "3k", 0.8278, 0.1722, 0.5]], "relaxed_in": "r²SCAN", "starting_structure": "a calculated one from the Alexandria database"}, "ground_state": {"method": "r²SCAN", "program": "dft", "energy_above_hull_meV_per_atom": 62, "magnetic_order": "none"}, "notes_on_the_results": {"notes": ["The free electrons' plasma energy is 6.92 eV (6.8 across c and 7.2 along c). With the transitions between bands, the lowest plasmon lies at 11.33 eV, where the mean ε₁ rises through zero and ε₂, with the free electrons' part, is 0.11.", "The mean ε₂ of the transitions between bands is already over 1 at 0.3 eV, the lowest energy that is looked at, so no onset is given. A clear window, in which it stays under 1 just above the plasmon, is looked for only where the plasmon lies under 5 eV.", "At 633 nm, depending on the polarisation, it reflects 85% across c and 89% along c, a contrast of 5 points by the unrounded values.", "The absorption of a small sphere of it in water has no strong, clear peak between 0.5 and 5 eV, but rises to 154 μm² per μm³ by 5 eV. The sphere's plasmon needs ε₁ near −3.5 and a small ε₂.", "The remaining notes are on the crystal's structure and ground state.", "Another structure of this formula, one from Alexandria in space group P4/mmm, lies 28 meV per atom below the crystal."]}, "run_times": {"this_property": ["r²SCAN single point with independent-particle optics (8 atoms, 392 k-points, 113 bands, k·p interpolation between the k-points): 98 s on 4 vCPUs (Intel Xeon)."]}}